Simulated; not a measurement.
{"formula": "Ca3Ni6PdPt2", "space_group": "R-3m", "property": "relaxed structure and formation energy", "method": {"name": "r²SCAN", "program": "dft", "known_error": "On magnetic metals in our tests, it missed measured formation enthalpies by 0.08 eV per atom and volumes by 2% on average. Its competing phases and elements may have used any of our builds. Put on one zero, their energies agreed within 0.13 meV per atom in nine of ten, but about one magnetic run in fifty ended in another state."}, "notes": ["A learned potential took the relaxation's first steps, and DFT finished it. No distortion of lower symmetry was looked for, except any that an order of spins or orbitals brings, so the crystal may be unstable against one.", "The values with spin–orbit coupling rest on a further run, with no atom moved and the spins started along c. All the others leave it out.", "The hull is built from a list of measured and predicted phases of these elements, in the same method. Most of those were relaxed by a learned potential and then loosely by DFT, which in a few left the potential's cell as it was.", "In our tests the cohesive energies of 22 transition metals missed by 0.4 eV per atom on average, and a compound carries its elements' errors in proportion.", "The states at the Fermi level are averaged over about 0.1 eV.", "A label such as Ca1 counts that element's sites, in the structure's order.", "Our list of phases has no other structure of this formula, so none was compared.", "r²SCAN can give a metal moments that are too large, or that the real one lacks, and can choose the wrong order."], "caution": "Some of these results are doubtful; see the notes after them.", "values": {"formation_energy_eV_per_atom": -0.333, "energy_above_hull_meV_per_atom": 112, "cohesive_energy_eV_per_atom": 4.47, "band_gap_eV": 0.0, "states_at_fermi_level_per_eV_per_atom": 0.58, "unenhanced_sommerfeld_coefficient_mJ_per_K2_per_mol_of_atoms": 1.38, "density_g_per_cm3": 8.55, "volume_Å3_per_atom": 15.68, "magnetic_order": "ferromagnetic", "kind_of_order_is_decided_in_this_method": false, "net_moment_μB_per_formula_unit": 3.05, "formation_energy_with_spin_orbit_eV_per_atom": -0.327, "band_gap_with_spin_orbit_eV": 0.0, "states_at_fermi_level_with_spin_orbit_per_eV_per_atom": 0.6, "dimensions_of_bonding": 3, "is_polar": false, "nearest_neighbours_Å": {"Ni–Pt": 2.52, "Ni–Pd": 2.61, "Ca–Ni": 2.92, "Ca–Pt": 2.92}, "neighbours": {"Ca1": "6 Pt at 2.92 Å, 12 Ni at 3.28 Å and 2 Ca at 3.55 Å", "Ca2": "9 Ni (6 at 2.92 and 3 at 3.22 Å), 3 Pd at 3.00 Å and 4 Ca (3 at 3.24 and 1 at 3.55 Å)", "Ni": "2 Pt at 2.52 and 2.57 Å, 4 Ni (2 at 2.52 and 2 at 2.53 Å), 1 Pd at 2.61 Å and 5 Ca (2 at 2.92, 1 at 3.22 and 2 at 3.28 Å) [icosahedron]", "Pd": "6 Ni at 2.61 Å and 6 Ca at 3.00 Å [icosahedron]", "Pt": "6 Ni (3 at 2.52 and 3 at 2.57 Å), 3 Ca at 2.92 Å and 3 Pt at 2.92 Å"}, "lowest_mixture_of_other_formulas": [{"formula": "Ni", "share_of_atoms": 0.417}, {"formula": "CaNiPt", "space_group": "Imma", "share_of_atoms": 0.25, "formation_energy_eV_per_atom": -0.665, "structure_is_from": "OQMD"}, {"formula": "Ca3Pt2", "space_group": "R-3", "share_of_atoms": 0.208, "formation_energy_eV_per_atom": -0.911, "structure_is_from": "the Materials Project"}, {"formula": "CaPd2", "space_group": "Fd-3m", "share_of_atoms": 0.125, "formation_energy_eV_per_atom": -0.716, "structure_is_from": "the Materials Project"}], "energy_above_that_mixture_meV_per_atom": 112}, "structure": {"cell": {"a": 5.055, "c": 25.499}, "sites": [["Ca", "3a", 0, 0, 0], ["Ca", "6c", 0, 0, 0.1391], ["Ni", "18h", 0.1662, 0.8338, 0.2516], ["Pd", "3b", 0, 0, 0.5], ["Pt", "6c", 0, 0, 0.3322]], "relaxed_in": "r²SCAN", "before_relaxation": {"source": "a calculated one from the Open Quantum Materials Database", "space_group": "R-3m", "cell": {"a": 5.098, "c": 25.413}, "sites": [["Ca", "3a", 0, 0, 0], ["Ca", "6c", 0, 0, 0.1397], ["Ni", "18h", 0.1655, 0.8345, 0.2511], ["Pd", "3b", 0, 0, 0.5], ["Pt", "6c", 0, 0, 0.3327]]}}, "notes_on_the_results": {"notes": ["The formation energy is relative to fcc Ca, ferromagnetic fcc Ni, fcc Pd (ferromagnetic in r²SCAN, unlike the real metal; the moments lower that metal by about 10 meV per Pd atom) and fcc Pt.", "The magnetic order is undecided, since the lowest states are too close to rank with confidence."]}, "run_times": {"relaxation_and_ground_state": ["The learned potential PET-OMat, first guess at the structure, which DFT may not use (12 atoms): 8 s on 4 vCPUs (AMD EPYC).", "r²SCAN single point, 4 runs (12 atoms): from 9 s (49 k-points, spin-polarised) to 41 s (256 k-points, spin-polarised, light settings) on 4 vCPUs, summing to 96 s.", "r²SCAN single point, 14 runs (spin-polarised): from 22 s (12 atoms, 512 k-points) to 74 s (24 atoms, 128 k-points, light settings) on 16 vCPUs (Intel Xeon), summing to 9.9 min.", "r²SCAN relaxation (12 atoms, 242 k-points, spin-polarised, 5 steps): 35 s on 16 vCPUs (Intel Xeon).", "r²SCAN single point (24 atoms, 128 k-points, spin-polarised, light settings): 2.4 min on 16 vCPUs (Intel Xeon).", "r²SCAN single point with band energies (12 atoms, 512 k-points, bands at 150 k-points, spin-polarised): 63 s on 16 vCPUs (Intel Xeon).", "r²SCAN single point with density of states (12 atoms, 108 k-points, 864-point k-mesh for the density of states, spin-polarised): 27 s on 16 vCPUs (Intel Xeon).", "r²SCAN+SOC single point with density of states (12 atoms, 108 k-points, 864-point k-mesh for the density of states): 75 s on 16 vCPUs (Intel Xeon).", "Together these used 4.3 vCPU-hours."]}}